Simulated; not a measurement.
{"formula": "CsTmZnSe3", "space_group": "Cmcm", "property": "point defect", "of": {"defect": "Al on Zn's site"}, "method": {"name": "r²SCAN+rVV10 supercell at one k-point, searched from several starting structures in PBEsol, corrected for its size, and set against HSE06's band edges", "program": "VASP 6.6.1, with our DFT code for the band edges and the permittivity, and pydefect 0.10.1 for the correction"}, "notes": ["Charges from +1 to −1 were calculated, in a supercell of 48 atoms whose images lie 10.0 Å apart. There, at one mean-value k-point, away from Γ, VASP relaxed twelve defect structures with PBEsol, and then, with r²SCAN+rVV10, the best at each charge that the defect held. A relaxation stops, often at its first step in the second functional, once it is predicted to gain under 4 meV more in the first or 8 meV in the second, and that gain is counted. One that runs out of steps may have up to 50 meV left. The size correction (after Kumagai and Oba) uses a static permittivity of 6.7 to 12.2 by axis.", "The competing phases have Tm only as trivalent, so a real phase with another valence could raise the defect's least cost.", "The remaining notes are on the crystal's structure and ground state.", "Tm is calculated as trivalent, with its 4f electrons held in the core, so their moment and levels are left out. Its PAW file is pslibrary's, regenerated with an added f projector that was set by agreement with VASP.", "Tm's empty 4f level may really lie below the conduction band, and narrow the gap.", "The gap in r²SCAN+rVV10 is usually too narrow, unless a real 4f level lies inside it."], "caution": "Some of these results are doubtful; see the notes after them.", "structure": {"cell": {"a": 4.08, "b": 15.806, "c": 10.761}, "sites": [["Cs", "4c", 0, 0.2583, 0.25], ["Tm", "4a", 0, 0, 0], ["Zn", "4c", 0, 0.5407, 0.25], ["Se", "4c", 0, 0.946, 0.25], ["Se", "8f", 0, 0.3822, 0.5556]], "relaxed_in": "r²SCAN+rVV10", "starting_structure": "a measured one from the Crystallography Open Database"}, "values": {"host_band_gap_eV": 3.07, "stable_charges": [1, -1], "further_charges_may_be_stable": true, "transition_levels": [{"charges": "+1/-1", "above_valence_band_eV": 2.8, "below_conduction_band_eV": 0.26}], "formation_energy_with_fermi_level_at_valence_band_top_eV": {"+1": -1.48, "-1": 4.13}, "formation_energy_with_fermi_level_in_mid_gap_eV": 0.05, "growth_for_these_energies": {"favours_the_defect": "most", "chemical_potentials_from_elements_at_0_K_eV": {"Al": -0.24, "Zn": 0.0}, "in_equilibrium_with": ["elemental Zn", "solid CsAlSe₂ from OQMD", "solid CsTm₃Se₅ (structure by analogy)"]}}, "ground_state": {"method": "r²SCAN+rVV10", "program": "our DFT code", "energy_above_hull_meV_per_atom": 0, "magnetic_order_without_4f_moments": "none"}, "notes_on_the_results": {"notes": ["Aligned by the mean electrostatic potential, HSE06's valence-band top lies 0.29 eV below r²SCAN+rVV10's, and its conduction-band bottom 0.19 eV above r²SCAN+rVV10's, whose gap is 2.59 eV with the supercell's settings. The 4f electrons of Tm are held in the core, so any band edge, level or trapping that they would bring is left out. Unless it is said below, a deep level stays put while those edges move, so its depth changes by that edge's shift.", "The level (+1/−1) is where those two charges cross, but the charge 0 may be stable between them, since the search for a trapped electron found only one that has at most a quarter of its orbital on any one atom, and whose depth this method can't give. The charge of −1 may not be stable at all, since the state at a charge of 0 may lie lower.", "At a charge of +1, it has 4 Se at 2.36 to 2.44 Å, where Zn had 4 Se at 2.42 to 2.53 Å. At a charge of −1, it has 3 Se at 2.39 to 2.49 Å and 1 Zn at 2.47 Å, where Zn had 4 Se at 2.42 to 2.53 Å (of which 1 Se is now 3.16 Å away), and lies 0.8 Å off the site, and one Zn atom has moved 1.2 Å towards the defect's site.", "These further numbers aren't settled. At a charge of 0 the search for a trapped electron found one that is bound by 0.21 eV, but only 16% of it lies on its leading atom. The distortion that traps the electron costs 1.18 eV, so that its light would peak at 1.68 eV.", "With the Fermi level less than 1.48 eV above the valence-band top its energy is below zero, so it would form until it had pushed the Fermi level back.", "Only the nearest neighbours are listed, so longer bonds may be left out. HSE06 often makes so wide a gap too narrow, by a few tenths of an eV or, in the widest, by over 2 eV, so levels may lie further from one edge or both than is given, and one just inside the true gap may be missed. The edges' error also passes into the formation energies of charged states, and of those with a shallow or localised carrier."], "on_the_method": {"known_error": "Twenty donors' levels were 0.15 eV from measured ones on average, but the seven deeper than 0.1 eV were 0.4 off and the worst 1.4; formation energies were 0.5 eV off for Schottky and Frenkel pairs, nearly all in halides, and a like calculation of neutral oxygen vacancies was 0.8 eV off."}}, "run_times": {"this_property": ["Our DFT code, r²SCAN single point, 2 runs (12 atoms): 14 s (48 k-points) and 20 s (120 k-points) on 4 vCPUs (Intel Xeon).", "Our DFT code, r²SCAN single point with band energies (12 atoms, 48 k-points, bands at 52 k-points): 13 s on 16 vCPUs (Intel Xeon).", "Our DFT code, r²SCAN single point with band energies, 2 runs (12 atoms): 13 s (48 k-points, bands at 8 k-points) and 27 s (81 k-points, bands at 4 k-points) on 4 vCPUs (Intel Xeon).", "Our DFT code, HSE06 single point with band energies (12 atoms, 48 k-points, bands at 1 k-point): 2.8 min on 16 vCPUs (Intel Xeon).", "Our DFT code, r²SCAN DFPT Γ-point phonons, permittivity and Born charges with their ground state (12 atoms, 81 k-points, 768-point k-mesh for the field's response in a reduced basis): 26 min on 16 vCPUs (Intel Xeon).", "pydefect, finite-size charge corrections, 14 runs: 2 to 3 s each on 4 vCPUs, summing to 38 s.", "Its runs, timed or not, include those on the perfect crystal, and any on an element, but not those behind its hull of competing phases."]}}